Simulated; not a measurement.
{"formula": "ErCr6Ge6", "space_group": "Amm2", "property": "orbital make-up of the electronic states", "method": {"name": "r²SCAN, with Löwdin's projections of the states", "program": "our DFT code", "known_error": "In our tests on 61 crystals, our DFT code and VASP agreed within 0.05 eV on a centre and 1 point on a share nine times in ten, but another choice of orbitals often changes a share by 10 to 60% of itself, and typically moves a centre by 0.1 eV, or by 0.3 for an early metal's d and 0.7 for a metal's p."}, "notes": ["Our DFT code projects the states on free atoms' orbitals, made orthogonal by Löwdin's method, and our own script averages over energy, so counts and shares are approximate.", "A shell's centre is the mean energy of the middle 80% of its filled states, over all its element's atoms, and its marks are the means around their 10% and 90% points. Its count includes its share of the bonds, so a formally empty shell has one too.", "Energies are from the Fermi level, and states are counted down to −17 eV. A shell may have gaps between its marks, so its centre is a mean and needn't be a level. Weight in a distant band can pull a mark far out, and the centre too.", "Densities of states are of both spins, and are converged to about 5%, except beside narrow peaks and in dips. Those at the Fermi level are averaged over about 0.1 eV, so beside a steep edge they take in its tail.", "The rest of the states lies in shells that aren't named, such as most elements' outer s, or in no orbital, as between the atoms. Most metals' empty p shells aren't projected on, so their neighbours' counts and shares take in part of that weight.", "The d shell of Er is wide enough to take in part of the neighbours' states, so its weight in the filled states and at the Fermi level can be too high.", "The remaining notes are on the crystal's structure and ground state.", "Er is calculated as trivalent, with its 4f electrons held in the core, so their moment and levels are left out. Its PAW file is pslibrary's, regenerated with an added f projector that was set by agreement with VASP.", "r²SCAN puts the magnetic metals Cr, Fe and Co too low in energy beside many of their compounds, so one that has been made can seem unstable, most of all where that element is among its competing phases.", "r²SCAN can give a metal moments that are too large, or that the real one lacks, and can choose the wrong order.", "r²SCAN's large moments on Cr made several metals' volumes over 5% too large in our tests."], "caution": "The crystal's structure or ground state is in some doubt; see the notes after the results.", "values": {"filled_shells": {"Er 5d": {"electrons_per_atom": 2.3, "centre_eV": -3.29, "lower_mark_eV": -8.9, "upper_mark_eV": -0.7}, "Cr 3d": {"electrons_per_atom": 5.1, "centre_eV": -2.38, "lower_mark_eV": -4.8, "upper_mark_eV": -0.8}, "Ge 4s": {"electrons_per_atom": 1.4, "centre_eV": -9.08, "lower_mark_eV": -11.3, "upper_mark_eV": -4.6}, "Ge 4p": {"electrons_per_atom": 2.9, "centre_eV": -3.53, "lower_mark_eV": -7.1, "upper_mark_eV": -1.2}}, "states_at_the_fermi_level_per_eV_per_atom": 0.31, "mean_states_per_eV_per_atom_in_ranges_from_the_fermi_level": {"−1.5 to 0 eV": 0.52, "−0.3 to 0 eV": 0.28, "0 to 0.3 eV": 0.46, "0 to 1.5 eV": 0.67}, "shares_at_the_fermi_level_percent": {"Cr 3d": 65, "Ge 4p": 18, "Er 5d": 8, "Ge 4s": 3, "the rest": 5}, "states_at_the_fermi_level_per_eV_per_atom_of_its_element": {"Er 5d": 0.34, "Cr 3d": 0.44, "Ge 4s": 0.021, "Ge 4p": 0.12}}, "structure": {"cell": {"a": 8.273, "b": 9.334, "c": 5.265}, "sites": [["Er", "2a", 0, 0, 0], ["Cr", "4c", 0.2526, 0, 0.4786], ["Cr", "8f", 0.2503, 0.2437, 0.2609], ["Ge", "4c", 0.3462, 0, 0.9788], ["Ge", "4d", 0, 0.1618, 0.5073], ["Ge", "4e", 0.5, 0.1646, 0.5134]], "relaxed_in": "r²SCAN", "starting_structure": "a calculated one from the Materials Project"}, "ground_state": {"method": "r²SCAN", "program": "our DFT code", "energy_above_hull_meV_per_atom": 6, "magnetic_order_without_4f_moments": "antiferromagnetic"}, "notes_on_the_results": {"notes": ["Within 1.5 eV of the Fermi level the density of states, per eV and atom and averaged over about 0.1 eV, is highest (0.94) at the upper end of that range. Within 1.5 eV of the Fermi level it is lowest (0.25) at −0.20 eV.", "The remaining notes are on the crystal's structure and ground state.", "The crystal's relaxation began in space group P6/mmm with 13 atoms in the primitive cell, and didn't keep that symmetry.", "A non-collinear magnetic order, of which none was calculated, is likely to be lower."]}, "run_times": {"this_property": ["Our DFT code, r²SCAN single point with density of states (26 atoms, 140 k-points, 728-point k-mesh for the density of states, spin-polarised): 5.8 min on 16 vCPUs (AMD EPYC)."]}}